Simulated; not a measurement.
{"formula": "Cu3Ag", "space_group": "Pm-3m", "property": "electron–phonon coupling and superconductivity", "method": {"name": "Harmonic phonons and their coupling to the electrons by linear response in r²SCAN, without spin–orbit coupling, and then the isotropic Eliashberg equations, with an assumed μ* of 0.13, the conventional value (arXiv:cond-mat/9604124), which we take at the phonons' root mean square energy", "program": "dft", "known_error": "In our tests on 39 superconductors it gave 0.3 to 5.5 times the measured transition temperature, and typically 1.3 times, on 20 its λ was typically 1.5 times the value inferred from experiment, and a few metals that hardly superconduct, or don't, got transitions of up to 12 K."}, "notes": ["The mesh of phonons stands for a supercell 13 Å wide. The electrons' smearing of 0.4 eV, with which the phonons were calculated, can hide a weak charge-density wave.", "A transition temperature of zero means that none was found down to 0.1 K."], "caution": "Some of these results are doubtful; see the notes after them.", "structure": {"cell": {"a": 3.727}, "sites": [["Cu", "3c", 0, 0.5, 0.5], ["Ag", "1a", 0, 0, 0]], "relaxed_in": "r²SCAN", "starting_structure": "an ordered model of a disordered alloy, made by putting other elements into a structure from the Materials Project or the Crystallography Open Database and relaxing it with the learned potential PET-OMat"}, "values": {"electron_phonon_coupling_lambda": 0.16, "lambda_by_the_element_that_moves": {"Cu": 0.12, "Ag": 0.04}, "three_lowest_branches_share_of_lambda_percent": 34, "most_strongly_coupled_share_of_the_zone_that_gives_half_of_lambda_percent": 44, "superconducting_temperature_K": 0.0, "superconducting_temperature_at_other_mu_star_K": {"0.10": 0, "0.16": 0}, "superconducting_temperature_anisotropic_K": 0.0, "sommerfeld_coefficient_with_phonon_enhancement_mJ_per_K2_per_mol_of_formula_units": 3.0, "states_of_both_spins_at_fermi_level_per_eV_per_atom": 0.28, "plasma_energy_eV": 8.5, "root_mean_square_fermi_speed_1e6_m_per_s": 1.14, "coupling_weighted_logarithmic_mean_phonon_energy_meV": 15, "coupling_weighted_root_mean_square_phonon_energy_meV": 17, "lambda_times_mean_square_phonon_energy_meV2": 46, "phonon_energy_below_which_half_of_lambda_lies_meV": 15, "highest_phonon_energy_meV": 30}, "ground_state": {"method": "r²SCAN", "program": "dft", "energy_above_hull_meV_per_atom": 101, "magnetic_order": "none"}, "notes_on_the_results": {"notes": ["With an eighth of the points on the mesh for the Fermi surface, λ comes out 4% lower. The full mesh's density of states is within 3% of the converged one. The phonons' own mesh wasn't refined.", "The remaining notes are on the crystal's structure and ground state.", "Another structure of this formula, one from OQMD in space group P4/nmm, lies 43 meV per atom below the crystal."]}, "run_times": {"this_property": ["r²SCAN single point (4 atoms, 256 k-points): 5 s on 4 vCPUs (AMD EPYC).", "r²SCAN relaxation, 2 runs (4 atoms): 6 s (686 k-points, 4 steps) and 12 s (4,394 k-points, 2 steps) on 4 vCPUs (AMD EPYC).", "r²SCAN DFPT electron–phonon coupling with its ground state, Boltzmann resistivity and Eliashberg equations (4 atoms, 864 k-points, 32-point q-mesh, 16,384-point fine k- and q-mesh): 20 min on 16 vCPUs (AMD EPYC).", "Together these used 5.3 vCPU-hours."]}}